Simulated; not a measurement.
{"formula": "Ba8RhAg6", "space_group": "R-3", "property": "orbital make-up of the electronic states", "method": {"name": "r²SCAN, with Löwdin's projections of the states", "program": "our DFT code", "known_error": "In our tests on 61 crystals, our DFT code and VASP agreed within 0.05 eV on a centre and 1 point on a share nine times in ten, but another choice of orbitals often changes a share by 10 to 60% of itself, and typically moves a centre by 0.1 eV, or by 0.3 for an early metal's d and 0.7 for a metal's p."}, "notes": ["Our DFT code projects the states on free atoms' orbitals, made orthogonal by Löwdin's method, and our own script averages over energy, so counts and shares are approximate.", "A shell's centre is the mean energy of the middle 80% of its filled states, over all its element's atoms, and its marks are the means around their 10% and 90% points. Its count includes its share of the bonds, so a formally empty shell has one too.", "Energies are from the Fermi level, and states are counted down to −12 eV, or −17 for Ba 5p. A shell may have gaps between its marks, so its centre is a mean and needn't be a level. Weight in a distant band can pull a mark far out, and the centre too.", "Densities of states are of both spins, and are converged to about 5%, except beside narrow peaks and in dips. Those at the Fermi level are averaged over about 0.1 eV, so beside a steep edge they take in its tail.", "The rest of the states lies in shells that aren't named, such as most elements' outer s, or in no orbital, as between the atoms. Most metals' empty p shells aren't projected on, so their neighbours' counts and shares take in part of that weight.", "The empty d shell of Ba is projected on for the shares, and not for the counts.", "The d shell of Ba is wide enough to take in part of the neighbours' states, so its weight at the Fermi level can be too high.", "These states are calculated without spin–orbit coupling, which would split Ba 5p."], "values": {"filled_shells": {"Ba 5p": {"electrons_per_atom": 6.0, "centre_eV": -14.3, "lower_mark_eV": -14.6, "upper_mark_eV": -14.1}, "Rh 4d": {"electrons_per_atom": 9.1, "centre_eV": -1.76, "lower_mark_eV": -2.1, "upper_mark_eV": -1.5}, "Ag 4d": {"electrons_per_atom": 9.9, "centre_eV": -4.92, "lower_mark_eV": -5.3, "upper_mark_eV": -4.6}}, "states_at_the_fermi_level_per_eV_per_atom": 0.65, "mean_states_per_eV_per_atom_in_ranges_from_the_fermi_level": {"−1.5 to 0 eV": 0.45, "−0.3 to 0 eV": 0.62, "0 to 0.3 eV": 0.59, "0 to 1.5 eV": 1.07}, "shares_at_the_fermi_level_percent": {"Ba 5d": 64, "Rh 4d": 2, "Ag 4d": 1, "the rest": 33}, "states_at_the_fermi_level_per_eV_per_atom_of_its_element": {"Ba 5d": 0.77, "Rh 4d": 0.15, "Ag 4d": 0.021}}, "structure": {"cell": {"a": 10.398, "c": 18.936}, "sites": [["Ba", "6c", 0, 0, 0.3413], ["Ba", "18f", 0.0178, 0.248, 0.0932], ["Rh", "3a", 0, 0, 0], ["Ag", "18f", 0.0087, 0.4157, 0.9392]], "relaxed_in": "r²SCAN", "starting_structure": "a calculated one from the Alexandria database"}, "ground_state": {"method": "r²SCAN", "program": "our DFT code", "energy_above_hull_meV_per_atom": 55, "magnetic_order": "none"}, "notes_on_the_results": {"notes": ["Within 1.5 eV of the Fermi level the density of states, per eV and atom and averaged over about 0.1 eV, is highest (1.51) at the upper end of that range. Unaveraged, it is under 0.002, as in a gap or a very light band, from about −1.11 to −0.91 eV."]}, "run_times": {"this_property": ["Our DFT code, r²SCAN single point with density of states, 2 runs (15 atoms, 5×5×5 k-mesh, 8×8×8 k-mesh for the density of states): 68 to 71 s each on 16 vCPUs (Intel Xeon).", "Of these, the runs added for the analysis of the shells (methods run: r²SCAN) used 18 vCPU-minutes.", "Of these, the runs added for the analysis of the Fermi level (methods run: r²SCAN) used 19 vCPU-minutes.", "A calculation may also rest on runs that weren't added for it."]}}